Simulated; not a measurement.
{"formula": "MgTi2O2(PO4)2", "space_group": "P2_1/c", "property": "point defect", "of": {"defect": "Al on Mg's site"}, "method": {"name": "HSE06 supercell at one k-point, with the atoms held where r²SCAN left them after a search in PBEsol, and corrected for its size", "program": "VASP 6.6.1, with our DFT code for the band gap and the permittivities, and pydefect 0.10.1 for the correction", "known_error": "Twenty donors' levels were 0.13 eV from measured ones on average, but the eight deeper than 0.1 eV were 0.3 off and the worst 1.2."}, "notes": ["Charges from +1 to −1 were calculated, in a supercell of 90 atoms whose images lie 10.4 Å apart. There, at one mean-value k-point, away from Γ, VASP relaxed ten defect structures with PBEsol, and then, with r²SCAN, the best at each charge that the defect held. A relaxation stops, often at its first step in the second functional, once it is predicted to gain under 4 meV more in the first or 8 meV in the second, and that gain is counted. One that runs out of steps may have up to 50 meV left. The size correction (after Kumagai and Oba) uses a static permittivity of 8.9 to 14.2 by axis.", "Only the nearest neighbours are listed, so longer bonds may be left out.", "In such a compound of Ti, HSE06's gap may be too wide as well as too narrow, and the levels' depths err with it.", "The remaining notes are on the crystal's structure and ground state.", "In a wide-gap oxide of Ti, V, Nb, Ta, Mo or W, the gap in r²SCAN is typically 0 to 15% below the measured edge of absorption, by our tests."], "caution": "Some of these results are doubtful; see the notes after them.", "structure": {"cell": {"a": 7.36, "b": 7.404, "c": 7.323, "beta": 119.47}, "sites": [["Mg", "2a", 0, 0, 0], ["Ti", "4e", 0.2665, 0.2225, 0.793], ["P", "4e", 0.2444, 0.6216, 0.9947], ["O", "4e", 0.0593, 0.7481, 0.4134], ["O", "4e", 0.2139, 0.0034, 0.3136], ["O", "4e", 0.2313, 0.1607, 1.0015], ["O", "4e", 0.2592, 0.5083, 0.1768], ["O", "4e", 0.443, 0.7336, 0.0716]], "relaxed_in": "r²SCAN", "starting_structure": "a calculated one from the Materials Project"}, "values": {"host_band_gap_eV": 5.07, "stable_charges": [1, 0], "further_charges_may_be_stable": true, "transition_levels": [{"charges": "+1/0", "above_valence_band_eV": 3.97, "below_conduction_band_eV": 1.1}]}, "ground_state": {"method": "r²SCAN", "program": "our DFT code", "energy_above_hull_meV_per_atom": 0, "magnetic_order": "none"}, "notes_on_the_results": {"notes": ["VASP then ran HSE06 on two of the defect's structures and on the perfect cell, with the atoms held. Those are the states that were stable in r²SCAN or might become so, and the hybrid hasn't tested any other charge. The valence-band top is the perfect cell's highest level, moved by r²SCAN's step from its k-point to the true top, and the gap of 5.1 eV is HSE06's by our DFT code.", "As the Fermi level rises through the gap, the defect's charge goes from +1 to 0. (+1/0) lies 3.97 eV above the valence-band top and 1.10 eV below the conduction-band bottom. No negative state was found to be stable in the gap (but no starting structure put a second electron into the first one's distortion).", "Counting from the valence-band top, the study from r²SCAN's energies, in the same gap, has (+1/0) at 3.86 eV. That study's energy at a charge of 0 isn't plain r²SCAN's, whose self-interaction tends to spread a carrier. The trapped electron's energy is taken from its orbital, as calculated in the same structure without that carrier.", "At a charge of +1, it has 6 O at 1.88 to 1.96 Å, where Mg had 6 O at 2.06 Å. At a charge of 0, with one unpaired electron and 94% of the atoms' spin on one Ti, it has 6 O at 1.83 to 1.97 Å, where Mg had 6 O at 2.06 Å.", "At a charge of 0, HSE06 leaves a force of 1.0 eV/Å, net of any in the perfect cell, on an atom, so that state might gain up to some tenths of an eV by relaxing. With self-interaction taken out, the study in r²SCAN traps an electron 1.21 eV from the conduction-band bottom, at a charge of 0. Methods can differ by half an eV or more on such a carrier, even on one structure.", "At a charge of −1 the extra electrons spread widely from each of the search's usual starting structures that settled in PBEsol, whose conduction band lies too low. So four distorted starting structures were relaxed again at a k-point where that band lies 0.08 eV higher. None gave a settled structure with those electrons localised in the gap. A DX centre isn't ruled out."]}, "run_times": {"this_property": ["Our DFT code, r²SCAN single point (30 atoms, 36 k-points): 15 s on 4 vCPUs (AMD EPYC).", "Our DFT code, HSE06 single point with band energies (30 atoms, 20 k-points, bands at 3 k-points): 1.8 min on 16 vCPUs (AMD EPYC).", "Our DFT code, r²SCAN single point with band energies (30 atoms, 64 k-points, bands at 4 k-points): 7 s on 16 vCPUs (AMD EPYC).", "Our DFT code, r²SCAN DFPT Γ-point phonons, permittivity and Born charges with their ground state (30 atoms, 36 k-points, further k-points of its own for the field's response): 82 s on 16 vCPUs (AMD EPYC).", "pydefect, finite-size charge corrections, 15 runs: 2 to 3 s each on 4 vCPUs (AMD EPYC), summing to 35 s.", "Its runs, timed or not, include those on the perfect crystal, and the semilocal search for the defect's structures."]}}